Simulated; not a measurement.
{"formula": "Mn6O11F", "space_group": "Amm2", "property": "magnetic ground state among collinear orders", "method": {"name": "r²SCAN+U (U = 1.7 eV on Mn)", "program": "dft", "known_error": "On oxides and halides with a U in our tests, it told rightly whether a magnet has a net moment or is an antiferromagnet in 158 of 184, missed measured ordered moments by 0.3 μB on average, and gave an order to 10 of 11 that really have none. Its competing phases and elements may have used any of our builds. Put on one zero, their energies agreed within 0.13 meV per atom in nine of ten, but about one magnetic run in fifty ended in another state."}, "notes": ["The moments are spins alone, and a site's is that within a sphere whose radius is about 0.4 of its atom's shortest bond.", "A label such as Mn1 counts that element's sites, in the structure's order.", "The polarisation is averaged over about 0.1 eV."], "caution": "Some of these results are doubtful; see the notes after them.", "values": {"magnetic_order": "ferrimagnetic", "kind_of_order_is_decided_in_this_method": false, "net_moment_μB_per_formula_unit": 13.0, "magnetisation_T": 0.88, "site_moments_μB": {"Mn1": 2.66, "Mn2": 2.78, "Mn3": 2.74, "Mn4": 2.77, "Mn5": -2.53, "Mn6": 3.09, "O1": -0.05, "O2": -0.04, "O3": -0.04, "O5": -0.09, "O8": -0.04}, "spin_polarisation_at_fermi_level_percent": 100, "whole_band_gap_of_the_insulating_spin_eV": 0.96, "list_of_orders": [{"order": "the ground state's order (spins opposed in none of the Mn1–Mn1 pairs at 2.92 Å, none of the Mn1–Mn4 pairs at 3.40 Å, all of the Mn3–Mn5 pairs at 3.43 Å, none of the Mn3–Mn4 pairs at 3.43 Å, none of the Mn2–Mn6 pairs at 3.44 Å and none of the Mn1–Mn6 pairs at 3.73 Å)", "energy_meV_per_magnetic_atom": -0.2}, {"order": "parallel spins", "energy_meV_per_magnetic_atom": 0}, {"order": "spins opposed in none of the Mn1–Mn1 pairs at 2.92 Å, none of the Mn1–Mn4 pairs at 3.40 Å, none of the Mn3–Mn5 pairs at 3.43 Å, all of the Mn3–Mn4 pairs at 3.43 Å, all of the Mn2–Mn6 pairs at 3.44 Å and none of the Mn1–Mn6 pairs at 3.73 Å", "energy_meV_per_magnetic_atom": 1.0}, {"order": "spins opposed in all of the Mn1–Mn1 pairs at 2.92 Å, half of the Mn1–Mn4 pairs at 3.40 Å, half of the Mn3–Mn5 pairs at 3.43 Å, half of the Mn3–Mn4 pairs at 3.43 Å, half of the Mn2–Mn6 pairs at 3.44 Å and half of the Mn1–Mn6 pairs at 3.73 Å", "energy_meV_per_magnetic_atom": 47}]}, "structure": {"cell": {"a": 2.917, "b": 6.209, "c": 18.946}, "sites": [["Mn", "2a", 0, 0, 0], ["Mn", "2a", 0, 0, 0.3268], ["Mn", "2a", 0, 0, 0.6567], ["Mn", "2b", 0.5, 0, 0.1621], ["Mn", "2b", 0.5, 0, 0.4927], ["Mn", "2b", 0.5, 0, 0.8185], ["O", "2a", 0, 0, 0.0971], ["O", "2a", 0, 0, 0.2259], ["O", "2a", 0, 0, 0.4287], ["O", "2a", 0, 0, 0.5561], ["O", "2a", 0, 0, 0.7578], ["O", "4e", 0.5, 0.1934, 0.9941], ["O", "4e", 0.5, 0.1946, 0.6584], ["O", "4e", 0.5, 0.1965, 0.3277], ["F", "2a", 0, 0, 0.8941]], "relaxed_in": "r²SCAN+U (U = 1.7 eV on Mn)", "starting_structure": "a calculated one from the Materials Project"}, "ground_state": {"method": "r²SCAN+U", "program": "dft", "energy_above_hull_meV_per_atom": 26}, "notes_on_the_results": {"notes": ["By their coarse meshes of k-points, the list's energies can be several meV off.", "The magnetic order is undecided, since the lowest states are too close to rank with confidence. One of them has a net moment of 19.0 μB per formula unit, and the values are for another. Spins are parallel out to 3.40 Å, and opposed in all of the Mn3–Mn5 pairs at 3.43 Å and in all of the Mn1–Mn5 pairs at 3.43 Å.", "This is the lowest state found from 47 collinear starts. The list's distances and energies, per Mn, are from rougher runs with fewer k-points, on the structure relaxed from parallel spins. With the two compared states relaxed and with the full k-points, this state lies 1.7 meV per Mn below parallel spins. The list leaves out further states, from +1.2 up.", "The electrons with a U may settle in several states, and this is the lowest that a search found in this cell.", "It is a half-metal, with its gap in the minority spin.", "The crystal comes out as a metal with its U, which suits insulators: a U favours moments, and an order of charges or orbitals that would open a gap can be missed."]}}